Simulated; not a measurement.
{"formula": "CeIrH4", "space_group": "C2/c", "property": "band gap", "method": {"name": "HSE06, without phonons or spin–orbit coupling", "program": "dft", "known_error": "We have no test on such magnets, and in our tests on 44 magnetic insulators of 3d metals HSE06 missed the measured gap by 0.7 eV on average."}, "notes": ["Whether the gap is direct is judged in the zone of the magnetic cell, which is twice as large as the crystal's primitive cell and folds its bands.", "Spin–orbit coupling, which is left out, splits a partly filled f shell, and may change this gap markedly.", "The remaining notes are on the crystal's structure and ground state.", "r²SCAN leaves the 4f electron of trivalent Ce at the Fermi level, which can make an insulator a metal. A partly filled 4f shell has several states in r²SCAN, and a calculation can end in one that is up to 0.1 eV per atom above the lowest.", "r²SCAN can choose the wrong magnetic order, or give one to a crystal that really has none."], "caution": "The crystal's structure or ground state is in some doubt; see the notes after the results.", "values": {"band_gap_eV": 2.12, "gap_type": "indirect", "least_direct_gap_eV": 2.23, "band_gap_with_spin_orbit_eV": null}, "structure": {"cell": {"a": 7.967, "b": 4.589, "c": 7.364, "beta": 106.53}, "sites": [["Ce", "4e", 0, 0.2099, 0.25], ["Ir", "4c", 0.25, 0.25, 0], ["H", "8f", 0.035, 0.2973, 0.915], ["H", "8f", 0.2069, 0.0608, 0.5951]], "relaxed_in": "r²SCAN", "starting_structure": "a calculated one from the Alexandria database"}, "ground_state": {"method": "r²SCAN", "program": "dft", "energy_above_hull_meV_per_atom": 9, "band_gap_eV": 0.31, "band_gap_with_spin_orbit_eV": 0.23, "magnetic_order": "antiferromagnetic", "kind_of_order_is_decided_in_this_method": false}, "notes_on_the_results": {"notes": ["HSE06 with spin–orbit coupling isn't set up here for magnets. The change that the coupling makes in r²SCAN would leave a gap of 2.05 eV, but what it does to this partly filled shell there needn't hold in HSE06.", "The remaining notes are on the crystal's structure and ground state.", "The magnetic order is undecided, since the states that were compared may fill their orbitals differently."]}, "run_times": {"this_property": ["HSE06 single point with band energies (24 atoms, 40 k-points, bands at 8 k-points, spin-polarised): 29 min on 16 vCPUs (Intel Xeon)."]}}